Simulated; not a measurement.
{"formula": "Mg3TeO6", "space_group": "R-3", "property": "dielectric response", "method": {"name": "r²SCAN perturbation theory, at 0 K", "program": "dft", "known_error": "In our tests against measurements, in r²SCAN, electronic permittivities of main-group and closed-shell compounds were typically 4% too high (65 crystals), and static ones under 20 were 4% off (85, mostly measured at room temperature)."}, "notes": ["The indices and the reflectance, at normal incidence, hold well below the gap and above the vibrations, and the polarisability is by Clausius and Mossotti's relation. A single permittivity is a mean over directions, and the single index and the reflectance follow from the mean electronic permittivity. The principal indices are listed lowest first, and the birefringence is their spread.", "Tensors have x along a and y in the plane of a and b, and a Born tensor is that of the atom at its site's listed position, with a row for each direction of the field. An element's sites are numbered in the structure's order.", "The listed frequencies are harmonic, at Γ and transverse, with each degenerate set given once. Stability away from Γ wasn't calculated.", "The values leave out spin–orbit coupling.", "The remaining notes are on the crystal's structure and ground state.", "The gap in r²SCAN is typically 20 to 30% too narrow, by our tests."], "caution": "The crystal's structure or ground state is in some doubt; see the notes after the results.", "structure": {"cell": {"a": 8.6, "c": 10.323}, "sites": [["Mg", "18f", 0.0404, 0.2654, 0.2111], ["Te", "3a", 0, 0, 0], ["Te", "3b", 0, 0, 0.5], ["O", "18f", 0.025, 0.1857, 0.8844], ["O", "18f", 0.0291, 0.2017, 0.4006]], "relaxed_in": "r²SCAN", "starting_structure": "a calculated one from the Materials Project"}, "values": {"static_permittivity": 8.7, "electronic_permittivity": 3.12, "ionic_permittivity": 5.58, "refractive_index": 1.77, "principal_refractive_indices": [1.756, 1.77, 1.77], "birefringence": 0.014, "reflectance_below_the_gap": 0.077, "electronic_polarisability_Å3_per_formula_unit": 10.9, "static_permittivity_tensor": [[9.23, 0, 0], [0, 9.23, 0], [0, 0, 7.64]], "electronic_permittivity_tensor": [[3.13, 0, 0], [0, 3.13, 0], [0, 0, 3.08]], "born_charges_e": [{"site": "Mg", "mean": 2.12, "tensor": [[2.03, -0.04, -0.01], [0.01, 2.27, -0.11], [-0.24, 0.13, 2.08]]}, {"site": "Te1", "mean": 4.64, "tensor": [[4.55, 0.03, 0], [-0.03, 4.55, 0], [0, 0, 4.83]]}, {"site": "Te2", "mean": 4.62, "tensor": [[4.8, 0.07, 0], [-0.07, 4.8, 0], [0, 0, 4.28]]}, {"site": "O1", "mean": -1.83, "tensor": [[-1.69, 0.23, -0.22], [0.22, -2.08, 0.38], [-0.13, 0.39, -1.72]]}, {"site": "O2", "mean": -1.84, "tensor": [[-1.56, 0.19, -0.16], [0.18, -2.08, 0.38], [-0.08, 0.34, -1.88]]}], "infrared_active_frequencies_cm-1": [152, 162, 218, 260, 275, 292, 298, 326, 344, 371, 375, 393, 429, 434, 508, 541, 642, 674, 696, 726], "permittivity_that_each_adds": [0.08, 0.02, 0.04, 0.01, 1.45, 0.06, 0.12, 0.7, 0.1, 0.14, 0.5, 0.05, 1.13, 0.49, 0.06, 0.0, 0.15, 0.37, 0.03, 0.08], "other_optical_frequencies_cm-1": [207, 250, 261, 265, 283, 287, 315, 344, 376, 379, 450, 464, 470, 497, 681, 728, 770, 778], "highest_polar_longitudinal_frequency_cm-1": 802}, "ground_state": {"method": "r²SCAN", "program": "dft", "energy_above_hull_meV_per_atom": 0, "magnetic_order": "none"}, "notes_on_the_results": {"notes": ["Of the 5.58 that the ions add to the mean permittivity, 1.45 comes from the vibration at 275 cm⁻¹ (kinetic energy 57% Mg and 39% O), 1.13 from that at 429 cm⁻¹ (71% O, 17% Te and 12% Mg) and 0.70 from that at 326 cm⁻¹ (62% Mg, 19% O and 19% Te). The polar vibrations' mean frequency, weighted by what each adds and taken over inverse squares, is 349 cm⁻¹. That leaves out those under 218 cm⁻¹, which together add only 0.09.", "The lowest optical vibration's kinetic energy is 64% Te, 20% O and 16% Mg, and the highest one's 98% O.", "The structure's symmetry forbids piezoelectricity.", "The remaining notes are on the crystal's structure and ground state.", "Learned potentials relaxed some other structures of this formula and put them higher, and DFT didn't calculate them, so one may still be lower."]}, "run_times": {"this_property": ["r²SCAN DFPT Γ-point phonons, permittivity and Born charges with their ground state (20 atoms, 54 k-points, 54-point k-mesh for the density and further k-points of its own for the field's response): 30 s on 16 vCPUs (AMD EPYC)."]}}